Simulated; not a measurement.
{"formula": "MnAu6Ge", "space_group": "I4/mmm", "property": "relaxed structure and formation energy", "method": {"name": "r²SCAN", "program": "dft", "known_error": "On magnetic metals in our tests, it missed measured formation enthalpies by 0.08 eV per atom and volumes by 2% on average. Its competing phases and elements may have used any of our builds. Put on one zero, their energies agreed within 0.13 meV per atom in nine of ten, but about one magnetic run in fifty ended in another state."}, "notes": ["A learned potential took the relaxation's first steps, and DFT finished it. No distortion of lower symmetry was looked for, except any that an order of spins or orbitals brings, so the crystal may be unstable against one.", "The values with spin–orbit coupling rest on a further run, with no atom moved and the spins started along c. All the others leave it out.", "The hull is built from a list of measured and predicted phases of these elements, in the same method. Most of those were relaxed by a learned potential and then loosely by DFT, which in a few left the potential's cell as it was.", "In our tests the cohesive energies of 22 transition metals missed by 0.4 eV per atom on average, and a compound carries its elements' errors in proportion.", "The states at the Fermi level are averaged over about 0.1 eV.", "A label such as Au1 counts that element's sites, in the structure's order.", "The formation energy is relative to antiferromagnetic δ-Mn (lower in r²SCAN than its usual form), fcc Au and diamond Ge.", "Our list of phases has no other structure of this formula, so none was compared.", "r²SCAN can give a metal moments that are too large, or that the real one lacks, and can choose the wrong order."], "values": {"formation_energy_eV_per_atom": -0.037, "energy_above_hull_meV_per_atom": 87, "cohesive_energy_eV_per_atom": 3.49, "band_gap_eV": 0.0, "states_at_fermi_level_per_eV_per_atom": 0.3, "unenhanced_sommerfeld_coefficient_mJ_per_K2_per_mol_of_atoms": 0.7, "density_g_per_cm3": 15.51, "volume_Å3_per_atom": 17.53, "magnetic_order": "ferromagnetic", "kind_of_order_is_decided_in_this_method": true, "net_moment_μB_per_formula_unit": 4.36, "formation_energy_with_spin_orbit_eV_per_atom": -0.038, "band_gap_with_spin_orbit_eV": 0.0, "states_at_fermi_level_with_spin_orbit_per_eV_per_atom": 0.32, "dimensions_of_bonding": 3, "is_polar": false, "nearest_neighbours_Å": {"Au–Au": 2.82, "Mn–Au": 2.83, "Au–Ge": 2.84}, "neighbours": {"Mn": "10 Au (2 at 2.83 and 8 at 2.84 Å)", "Au1": "1 Mn at 2.83 Å, 8 Au (4 at 2.84 and 4 at 2.91 Å) and 1 Ge at 2.96 Å", "Au2": "6 Au at 2.82 to 2.97 Å, 2 Mn at 2.84 Å and 2 Ge at 2.84 Å", "Ge": "10 Au (8 at 2.84 and 2 at 2.96 Å)"}, "shortest_distances_of_other_pairs_Å": {"Mn–Ge": 3.48}, "lowest_mixture_of_other_formulas": [{"formula": "MnAu4", "space_group": "I4/m", "share_of_atoms": 0.625, "formation_energy_eV_per_atom": -0.199, "structure_is_from": "the Materials Project"}, {"formula": "Au", "share_of_atoms": 0.25}, {"formula": "Ge", "share_of_atoms": 0.125}], "energy_above_that_mixture_meV_per_atom": 87}, "structure": {"cell": {"a": 4.92, "c": 11.586}, "sites": [["Mn", "2a", 0, 0, 0], ["Au", "4e", 0, 0, 0.2446], ["Au", "8g", 0, 0.5, 0.1218], ["Ge", "2b", 0, 0, 0.5]], "relaxed_in": "r²SCAN", "before_relaxation": {"source": "a calculated one from the Alexandria database", "space_group": "I4/mmm", "cell": {"a": 4.898, "c": 11.947}, "sites": [["Mn", "2a", 0, 0, 0], ["Au", "4e", 0, 0, 0.2445], ["Au", "8g", 0, 0.5, 0.1205], ["Ge", "2b", 0, 0, 0.5]]}}, "run_times": {"relaxation_and_ground_state": ["The learned potential PET-OMat, first guess at the structure, which DFT may not use (8 atoms): 10 s on 4 vCPUs (AMD EPYC).", "r²SCAN single point, 6 runs (spin-polarised): from 9 s (8 atoms, 75 k-points) to 30 s (16 atoms, 128 k-points, light settings) on 4 vCPUs (AMD EPYC), summing to 2.0 min.", "r²SCAN single point, 5 runs (spin-polarised): from 11 s (16 atoms, 128 k-points, light settings) to 45 s (32 atoms, 196 k-points) on 16 vCPUs (AMD EPYC), summing to 1.8 min.", "r²SCAN relaxation, 4 runs (spin-polarised): from 11 s (8 atoms, 256 k-points, 7 steps) to 25 s (32 atoms, 64 k-points, 5 steps) on 16 vCPUs (AMD EPYC), summing to 72 s.", "r²SCAN single point with band energies (8 atoms, 784 k-points, bands at 153 k-points, spin-polarised): 25 s on 16 vCPUs (AMD EPYC).", "r²SCAN single point with density of states (8 atoms, 147 k-points, 1,176-point k-mesh for the density of states, spin-polarised): 13 s on 16 vCPUs (AMD EPYC).", "r²SCAN+SOC single point with density of states (8 atoms, 147 k-points, 1,176-point k-mesh for the density of states): 28 s on 16 vCPUs (AMD EPYC).", "Together these used 74 vCPU-minutes."]}}